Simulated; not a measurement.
{"formula": "Na3In(PO4)2", "space_group": "C2/m", "property": "refractive index and optical absorption", "method": {"name": "r²SCAN by independent particles, moved to HSE06's gap, without excitons, local fields, phonons or spin–orbit coupling", "program": "dft", "known_error": "In our tests on 54 crystals with direct gaps over 1.2 eV, it missed the refractive index measured below the gap by 3% on average, while Abbe numbers were about a quarter too high, and absorption near the edge was often only half the measured."}, "notes": ["The remaining notes are on the crystal's structure and ground state.", "The gap in r²SCAN is typically 20 to 30% too narrow, by our tests."], "values": {"refractive_index_at_long_wavelengths": 1.61, "electronic_permittivity": 2.6, "refractive_index_at_589_nm": 1.63, "refractive_index_at_589_nm_by_polarisation": {"at 32° from c": 1.62, "along b": 1.62, "at 32° from a": 1.64}, "birefringence_at_long_wavelengths": 0.019, "birefringence_at_589_nm": 0.02, "abbe_number": 67, "onset_of_direct_absorption_at_1_per_μm_eV": 6.44, "onset_above_band_gap_eV": 1.07, "onset_of_direct_absorption_at_10_per_μm_eV": 7.12, "direct_absorption_at_589_nm_per_μm": 0, "efficiency_of_an_ideal_solar_cell_0.5_μm_thick_by_direct_absorption_percent": 0.0}, "structure": {"cell": {"a": 8.635, "b": 5.466, "c": 7.023, "beta": 90.14}, "sites": [["Na", "2a", 0, 0, 0], ["Na", "4i", 0.3104, 0, 0.7854], ["In", "2c", 0, 0, 0.5], ["P", "4i", 0.3469, 0, 0.2775], ["O", "4i", 0.2454, 0, 0.4571], ["O", "4i", 0.2493, 0, 0.099], ["O", "8j", 0.0452, 0.2701, 0.7213]], "relaxed_in": "r²SCAN", "starting_structure": "a calculated one from the Materials Project"}, "ground_state": {"method": "r²SCAN", "program": "dft", "energy_above_hull_meV_per_atom": 0, "magnetic_order": "none"}, "notes_on_the_results": {"notes": ["Every transition is moved up by 1.15 eV, which makes the least direct gap 5.68 eV, as in HSE06. The band gap in HSE06 is 5.37 eV, and without phonons nothing is absorbed between the two.", "The transition across r²SCAN's least direct gap, at Γ, is weak: its Kane energy 2|p|²/m is 0.03 eV, as a mean over polarisations. The first transition at that point whose mean Kane energy is 1 eV or more lies 1.38 eV higher.", "Direct absorption that is under 1 per μm, but can still matter in a thick piece, begins at the least direct gap of 5.68 eV.", "Some polarisation reaches 1 per μm at 6.29 eV, and at 6.75 eV all of them do, a spread of 0.45 eV. The first polarisation lies along b and the last at 35° from a, 90° apart.", "Up to 13 eV, the mean ε₂, smoothed, has peaks of 1.3 at 7.6 eV, 1.2 at 9.4 eV and 3.4 at 11.4 eV.", "The onsets share the error of HSE06's gap. In our tests on crystals other than halides to which it gave 4 to 6 eV, HSE06 missed 14 measured band gaps by 0.4 eV on average, nearly always too narrow, and 28 edges of absorption by as much, either way."]}, "run_times": {"this_property": ["HSE06 single point with band energies (14 atoms, 36 k-points, bands at 3 k-points): 9 s on 16 vCPUs (AMD EPYC).", "r²SCAN single point with independent-particle optics, 2 runs (14 atoms, 96 k-points): 13 s (1 k-point for the optics, 26 empty bands) and 1.9 min (39 empty bands) on 4 vCPUs (AMD EPYC).", "Together these used 11 vCPU-minutes."]}}